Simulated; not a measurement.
{"material": "amorphous Ga₉₁Ge₉ oxide", "family": "amorphous oxide semiconductors", "design": {"base": "Ga", "second": "Ge", "second_percent": 9, "third": null, "third_percent": 0, "fourth": null, "fourth_percent": 0}, "nominal_atomic_percent": {"Ga": 35.76, "Ge": 3.54, "O": 60.71}, "method": "One cell of this glass, which learned potentials quenched from the melt and DFT then relaxed. One cell's values scatter about the glass's. Springs kept the hot anions from pairing. So fast a quench leaves more disorder than a real glass has, and the composition may really crystallise or unmix. VASP then calculated the cells in r²SCAN+rVV10 at one k-point, without spin. A cell counts as relaxed if no force is over 0.15 eV/Å. A learned potential proposes how the ions follow a strain or a field, and directions in which it slides are pinned. That can leave one cell's modulus a fifth too high. The moduli are Voigt's averages, an upper bound. Neighbours are counted within 1.32 times the cation's usual distance to its three nearest anions, and their means are over the cations. The mean bond length averages each kind of bond's median. The formation energy is from the elements' crystals and molecules, whose runs had their own cutoff and k-meshes, with no correction. The electrons' responses are plain r²SCAN's. The spectrum is of independent electrons on a finer mesh, with the empty bands raised by HSE06's shift. Tauc's line is fitted where α is 30,000 to 200,000 per cm, and no gap is given where it ends well below the cells' lowest transitions. The index is at 633 nm, from ε∞ in a finite field, with that spectrum's dispersion.", "check_against_measurements": {"summary": "Against measurements on dense films and bulk glasses of oxides and oxynitrides, this method's mean error, and its root-mean-square error in a change, were: density 1% low and 5% (45 cases); Young's modulus 18% low and 21% (29 cases); index 1% high and 3% (34 cases); dielectric constant κ 3% low and 37% (76 cases); Tauc gap 13% low and 23% (31 cases, and 1 with no value). Over amorphous materials of all sorts, they were 1% high and 2% for 50 bond lengths, and 1% high and 13% for 53 coordination numbers. No formation energy or thermal conductivity was compared.", "properties": {"density": {"bar": "met", "least_change_taken_as_resolved": "12%"}, "Young's modulus": {"bar": "missed, with an error in a change of 21% (23% among films), against a bar of 11% and 64% for predicting no change", "least_change_taken_as_resolved": "26%"}, "refractive index": {"bar": "missed, with an error in a change of 4.1% among films, against a bar of 3.5% and 19% for predicting no change", "least_change_taken_as_resolved": "7%"}, "dielectric constant κ": {"bar": "missed, with an error in a change of 37% (45% among films), against a bar of 15% and 90% for predicting no change", "least_change_taken_as_resolved": "57%"}, "mean bond length": {"bar": "missed, with an error in a change of 2.7% among films, against a bar of 2% and 22% for predicting no change", "least_change_taken_as_resolved": "4%"}, "mean coordination number": {"bar": "missed, with an error in a change of 13% (15% among films), against a bar of 10% and 69% for predicting no change", "least_change_taken_as_resolved": "17%"}}}, "atoms_in_the_cell": {"Ga": 36, "Ge": 3, "O": 60}, "density_g_per_cm3": 5.332, "youngs_modulus_gpa": 132.061, "mean_coordination": 4.667, "mean_bond_length_angstrom": 1.899, "formation_energy_ev_per_atom": -1.969, "static_dielectric_constant": 11.474, "refractive_index": 1.909, "bulk_modulus_gpa": 116.372, "shear_modulus_gpa": 50.372, "electronic_dielectric_constant": 3.537, "hse06_gap_between_levels_at_gamma_ev": 3.265, "failures": [], "structure_from_the_learned_potential": {"cubic_cell_side_angstrom": 10.48, "positions_angstrom": {"Ga": [[5.707, 7.186, 5.63], [1.972, 10.073, 8.592], [8.542, 7.352, 7.424], [3.185, 4.738, 5.259], [8.269, 1.114, 1.273], [4.599, 6.179, 3.215], [0.041, 2.574, 2.385], [6.14, 1.831, 4.664], [8.143, 6.923, 0.051], [3.919, 9.127, 4.247], [2.885, 4.389, 1.643], [6.607, 9.833, 10.2], [10.309, 5.488, 1.994], [5.617, 3.041, 2.051], [2.779, 4.894, 8.518], [5.032, 6.355, 0.178], [0.266, 2.518, 9.541], [6.124, 2.128, 7.506], [3.89, 1.698, 10.126], [5.967, 5.35, 8.22], [9.418, 1.688, 6.622], [4.668, 8.695, 7.809], [3.03, 1.658, 3.781], [7.646, 3.853, 10.023], [7.266, 9.845, 6.572], [6.68, 9.309, 3.245], [9.852, 10.004, 3.542], [1.096, 7.182, 6.843], [1.264, 0.414, 1.096], [8.987, 7.209, 4.549], [4.211, 9.337, 1.079], [0.83, 8.354, 0.642], [0.16, 5.476, 9.444], [1.536, 7.3, 4.057], [9.257, 10.073, 9.096], [1.305, 10.219, 5.732]], "Ge": [[7.944, 4.363, 5.964], [3.366, 2.158, 6.786], [7.691, 4.594, 2.89]], "O": [[1.466, 8.949, 7.064], [4.569, 8.698, 5.909], [3.378, 4.036, 7.031], [5.352, 6.952, 7.553], [4.855, 5.64, 5.069], [9.239, 6.623, 9.011], [6.771, 5.704, 10.026], [2.624, 2.776, 5.194], [6.006, 4.96, 2.268], [7.563, 5.583, 7.17], [7.135, 10.195, 1.672], [6.144, 9.742, 8.157], [4.066, 3.1, 0.907], [7.063, 2.97, 3.431], [7.998, 0.7, 9.909], [8.464, 5.924, 1.606], [2.394, 9.288, 1.144], [3.739, 6.047, 1.388], [8.861, 9.24, 7.506], [7.401, 7.948, 5.976], [10.468, 9.612, 1.744], [4.769, 2.001, 3.345], [1.512, 6.247, 8.355], [3.2, 7.601, 3.464], [2.008, 6.234, 5.541], [10.276, 1.725, 0.667], [2.115, 1.115, 10.001], [8.086, 8.652, 10.113], [5.925, 7.559, 3.695], [4.8, 9.759, 2.795], [4.355, 5.28, 9.298], [10.173, 1.293, 8.291], [1.676, 1.589, 2.536], [2.788, 0.046, 4.626], [2.159, 0.919, 7.178], [4.349, 2.097, 8.406], [9.411, 3.491, 6.224], [9.391, 3.995, 2.786], [3.282, 4.671, 3.406], [9.858, 6.876, 6.19], [6.563, 3.563, 8.596], [1.088, 4.12, 1.674], [8.508, 8.711, 3.62], [7.194, 2.782, 0.949], [9.261, 1.211, 2.896], [3.403, 9.045, 9.012], [10.472, 6.566, 3.45], [4.899, 1.49, 6.13], [6.767, 0.038, 4.776], [5.428, 8.136, 0.332], [1.457, 3.95, 9.396], [0.479, 9.448, 9.627], [6.533, 3.322, 5.941], [4.97, 0.33, 0.187], [0.678, 8.901, 4.459], [9.449, 3.992, 9.76], [7.655, 1.181, 7.009], [0.529, 6.554, 0.561], [10.217, 0.635, 5.336], [7.972, 5.479, 4.483]]}}, "structure_relaxed_by_dft": {"cubic_cell_side_angstrom": 10.473, "positions_angstrom": {"Ga": [[5.703, 7.173, 5.626], [1.96, 10.062, 8.597], [8.541, 7.343, 7.426], [3.177, 4.717, 5.247], [8.273, 1.129, 1.259], [4.58, 6.174, 3.207], [0.031, 2.574, 2.398], [6.143, 1.84, 4.661], [8.146, 6.933, 0.051], [3.93, 9.123, 4.235], [2.873, 4.389, 1.62], [6.604, 9.841, 10.184], [10.296, 5.479, 2.009], [5.609, 3.043, 2.045], [2.801, 4.894, 8.519], [5.063, 6.323, 0.205], [0.309, 2.494, 9.545], [6.123, 2.103, 7.511], [3.873, 1.699, 10.121], [5.97, 5.33, 8.214], [9.421, 1.697, 6.614], [4.658, 8.687, 7.814], [3.027, 1.658, 3.776], [7.662, 3.845, 10.009], [7.263, 9.833, 6.551], [6.672, 9.309, 3.221], [9.833, 10.01, 3.564], [1.099, 7.165, 6.845], [1.247, 0.406, 1.111], [8.97, 7.215, 4.558], [4.2, 9.314, 1.051], [0.813, 8.343, 0.661], [0.18, 5.466, 9.45], [1.53, 7.296, 4.06], [9.246, 10.075, 9.079], [1.313, 10.212, 5.737]], "Ge": [[7.939, 4.367, 5.948], [3.369, 2.158, 6.785], [7.671, 4.625, 2.872]], "O": [[1.475, 8.934, 7.075], [4.566, 8.695, 5.91], [3.402, 4.035, 7.031], [5.356, 6.948, 7.556], [4.851, 5.627, 5.063], [9.249, 6.618, 9.013], [6.795, 5.688, 10.015], [2.609, 2.771, 5.197], [5.977, 4.985, 2.236], [7.565, 5.579, 7.17], [7.137, 10.197, 1.65], [6.139, 9.748, 8.147], [4.056, 3.095, 0.901], [7.037, 3.009, 3.429], [7.983, 0.729, 9.876], [8.443, 5.946, 1.626], [2.38, 9.283, 1.149], [3.704, 6.06, 1.366], [8.865, 9.233, 7.485], [7.404, 7.934, 5.962], [10.445, 9.6, 1.767], [4.764, 1.994, 3.339], [1.537, 6.251, 8.37], [3.196, 7.593, 3.458], [2.009, 6.213, 5.539], [10.246, 1.716, 0.676], [2.084, 1.134, 9.994], [8.094, 8.662, 10.088], [5.908, 7.561, 3.685], [4.794, 9.76, 2.768], [4.381, 5.255, 9.309], [10.18, 1.289, 8.28], [1.671, 1.594, 2.534], [2.79, 0.044, 4.622], [2.158, 0.915, 7.178], [4.345, 2.083, 8.403], [9.416, 3.5, 6.198], [9.366, 3.996, 2.786], [3.282, 4.647, 3.389], [9.856, 6.853, 6.194], [6.574, 3.542, 8.586], [1.076, 4.11, 1.67], [8.49, 8.709, 3.613], [7.191, 2.786, 0.948], [9.236, 1.223, 2.914], [3.404, 9.045, 9.042], [10.454, 6.564, 3.457], [4.897, 1.481, 6.123], [6.759, 0.038, 4.76], [5.448, 8.118, 0.334], [1.492, 3.937, 9.406], [0.47, 9.446, 9.636], [6.523, 3.327, 5.938], [4.959, 0.331, 0.18], [0.671, 8.89, 4.474], [9.468, 3.978, 9.752], [7.661, 1.178, 6.989], [0.521, 6.541, 0.574], [10.215, 0.636, 5.326], [7.949, 5.495, 4.476]]}}, "run_times": ["melt and quench on the learned potential PET-MAD-S 1.6 (with VASP's single points, to correct its pressure), 6 runs (99 to 102 atoms): 2,317 to 5,276 s each on 16 vCPUs (AMD EPYC, Intel Xeon).", "r²SCAN+rVV10 relaxation in VASP, 6 runs (99 to 102 atoms): 455 to 2,663 s each on 16 vCPUs (AMD EPYC, Intel Xeon).", "r²SCAN response to a field in VASP, 4 runs (99 to 102 atoms): 2,506 to 4,843 s each on 16 vCPUs (AMD EPYC).", "r²SCAN+rVV10 force constants in VASP, 4 runs (99 to 102 atoms): 1,022 to 2,897 s each on 16 vCPUs (AMD EPYC, Intel Xeon).", "r²SCAN+rVV10 elastic constants in VASP, 6 runs (99 to 102 atoms): 1,969 to 3,846 s each on 16 vCPUs (AMD EPYC, Intel Xeon).", "HSE06 levels in VASP, 4 runs (99 to 102 atoms): 234 to 613 s each on 16 vCPUs (AMD EPYC, Intel Xeon).", "r²SCAN optical spectrum in VASP, 4 runs (99 to 102 atoms): 1,353 to 4,030 s each on 16 vCPUs (AMD EPYC, Intel Xeon)."]}